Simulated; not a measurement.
{"fragment": "Cp", "formula": "C5H5", "abbreviations": {"Cp": "cyclopentadienyl, C5H5"}, "face": "NiSi₂(111)", "about": "Part of a network of reactions for the thermal atomic layer deposition of NiSi2 on itself. The slab was cut from the crystal at rev-vdW-DF2's lattice (a = 5.437 Å), and is 10.9 Å thick, with its lowest 50% of atoms held and Si outermost. In rev-vdW-DF2 it had the lowest surface energy of 18 endings of 9 low-index faces that aren't polar, each in its smallest cell, at chemical potentials midway between those of the film's equilibria with its two neighbouring solids. In rev-vdW-DF2's tests of this slab with Cl, CO and an adatom, a finer k-mesh than the energies' moved an energy of adsorption by up to 0.02 eV (2.5%), a wider cell (where the site was the same) by 0.009 eV (1.1%), and more held layers by 0.01 eV (1.2%), where the percentages are of those energies' mean size.", "method": "Plane-wave PAW DFT. rev-vdW-DF2 made the structures and vibrations, from starts that learned potentials proposed, and r²SCAN+rVV10, optB88-vdW and RPBE are single points on those structures. optB88-vdW is close kin to rev-vdW-DF2, so their agreement shows little, and RPBE has no dispersion, so it binds large fragments too weakly. A star marks what is adsorbed. Each fragment is alone in its cell on a clean face, where a film that grows is crowded and rough. Energies are electronic, with no zero-point energy unless they say so. The slab is Ni36Si72, with its lowest 54 atoms held, in a cell of 1.15 nm² by 27.5 Å, with a dipole correction. Its k-mesh is 2×2 shifted for structures and 3×3 shifted for energies, which are extrapolated from a Gaussian smearing of 0.2 eV. Each energy had a search for lower electronic states. rev-vdW-DF2's also tested for a magnet, and the other methods have spin only where it found one. Free molecules and solids were relaxed in rev-vdW-DF2 too, in cells and meshes of their own, and each method has one cutoff for them and the slab. Atoms count as bonded within 1.22 times the sum of their covalent radii plus 0.1 Å, and hollows of different stacking aren't told apart. Wavenumbers are with the slab held still, so by the reduced mass the stretch of a bond to one of its atoms is too low, by up to about half where that atom is much the lighter.", "search": "The learned potential PET-MAD relaxed 112 starts, which were made by docking it at random sites. It then tried 96 changes to the lowest. Another learned potential relaxed 144 more starts. DFT relaxed 4 of the proposed structures.", "known_errors": ["Against 9 binding energies of H, O and small molecules on Ru, Rh and Ir, derived from measurements, the mean absolute error was 0.33 eV (29% of the mean size) in rev-vdW-DF2, 0.49 (43%) in r²SCAN+rVV10, 0.33 (29%) in optB88-vdW and 0.29 (25%) in RPBE. In rev-vdW-DF2, all of them were too strong. RPBE's error is mostly that of NH₃ and two alkanes, which it binds too weakly or not at all. In rev-vdW-DF2, 7 differences between them of over 0.2 eV (0.61 on average) were 25% off, and 100% had the right sign. So rev-vdW-DF2 missed our pass mark (0.2 eV and 25%, with differences under 50% off and 85% right in sign). Trends between faces are barely tested. No measured case had a halogen, a precursor or a large ligand, or was on Mo or a compound.", "A random 75 early fragments were searched again, about three times as hard and from another seed. In rev-vdW-DF2 that found a state over 0.1 eV lower (3% of a mean formation energy) in 6 of them, by at most 0.8 eV. The larger ones among them had had about 50 to 65 starts on PET-MAD, where later ones have 112."], "formation_energy_eV": {"reaction": "5 CH4(g) → (Cp)* + 7.5 H2(g)", "rev-vdW-DF2": 5.19, "r²SCAN+rVV10": 5.86, "optB88-vdW": 5.1, "RPBE": 6.52, "range": "1.42 eV, 25% of their mean size (0.76 eV without RPBE)", "signs": "agree"}, "in_rev-vdW-DF2": {"bonded": "C to 1 Si", "bonds_to_the_slab_Å": {"C7–Si(s)": [1.98]}, "own_bonds_Å": {"C1–C3": 1.45, "C3–C5": 1.37, "C5–C7": 1.48, "C1–C9": 1.37, "C7–C9": 1.48}, "bader_charge_e": -0.53, "bader_charges_e": {"C1": -0.04, "C3": -0.04, "C5": -0.06, "C7": -0.54, "C9": -0.06}, "work_function_eV": {"clean": 4.74, "with_it": 4.52}, "largest_move_of_a_slab_atom_Å": 0.07, "poses_and_their_eV_above_it_on_the_structures_mesh": [["C to 1 Si", 0.0], ["C to 1 Si (×3)", 0.09], ["C to 1 Si (×3)", 0.16], ["C to 1 Si (×2); C to 1 Ni", 0.42]], "structure_Å": "C1 0.00 0.00 2.97; H2 -0.63 -0.81 3.33; C3 1.45 0.00 2.98; H4 2.07 -0.82 3.34; C5 1.89 1.19 2.47; H6 2.93 1.50 2.36; C7 0.73 1.99 2.04; H8 0.73 3.07 2.28; C9 -0.44 1.19 2.46; H10 -1.48 1.51 2.35; Si(s) 0.74 2.02 0.06"}, "run_times": ["a search for a fragment's poses with the learned potential PET-MAD (118 atoms): 851 s on 16 vCPUs (AMD EPYC).", "relaxations with a learned potential, and not DFT (118 atoms): 27 s on one shared H100.", "rev-vdW-DF2 relaxation of a slab, 5 runs (108 to 118 atoms): 33 to 148 s each on 16 vCPUs (AMD EPYC).", "rev-vdW-DF2 single point on a slab, with a search for lower electronic states, 4 runs (108 to 118 atoms): 26 to 472 s each on 16 vCPUs (AMD EPYC).", "r²SCAN+rVV10 single point on a slab, with a search for lower electronic states, 2 runs (108 to 118 atoms): 128 to 258 s each on 16 vCPUs (AMD EPYC).", "optB88-vdW single point on a slab, with a search for lower electronic states, 2 runs (108 to 118 atoms): 47 to 90 s each on 16 vCPUs (AMD EPYC).", "RPBE single point on a slab, with a search for lower electronic states, 2 runs (108 to 118 atoms): 45 to 75 s each on 16 vCPUs (AMD EPYC).", "rev-vdW-DF2 force constants of an adsorbate by finite differences in the DFT code, 2 runs (118 atoms): 596 to 813 s each on 16 vCPUs (AMD EPYC)."]}